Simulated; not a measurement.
{"formula": "C10H14FN5O5", "space_group": "P2_1", "property": "relaxed structure and formation energy", "method": {"name": "r²SCAN+rVV10", "program": "dft", "known_error": "On molecular and organic crystals with hydrogen in our tests, none with a Hubbard U, it put 14 formation energies 0.1 eV per atom below their measured enthalpies, and made volumes 5% too small, on average. Its competing phases and elements may have used any of our builds. Put on one zero, their energies agreed within 0.13 meV per atom in nine of ten, but about one magnetic run in fifty ended in another state."}, "notes": ["The hull is built from a list of measured and predicted phases of these elements, in the same method. Most of those were relaxed by a learned potential and then loosely by DFT, which in a few left the potential's cell as it was.", "The formation energy leaves out zero-point energy, which matters with so much hydrogen, and in our tests those of compounds rich in N–H bonds lay 0.06 to 0.19 eV per atom below their measured enthalpies.", "The cohesive energy is relative to free atoms, and not to free molecules.", "An organic compound can lie far above the hull and still keep, since its bonds change only over high barriers.", "The groups are judged by their atoms' distances, and leave out bonds to metals.", "A label such as C1 counts that element's sites, in the structure's order.", "The formation energy is relative to graphite, H₂ molecules, O₂ molecules, N₂ molecules and F₂ molecules.", "Our list of phases has no other structure of this formula, so none was compared.", "In a crystal of molecules, the gap in r²SCAN+rVV10 was typically 35 to 45% narrower than by G₀W₀ in our tests."], "structure": {"cell": {"a": 7.336, "b": 6.205, "c": 13.706, "beta": 103.7}, "sites": [["C", "2a", 0.0403, 0, 0.4096], ["C", "2a", 0.0672, 0.4715, 0.0775], ["C", "2a", 0.0667, 0.8592, 0.3221], ["C", "2a", 0.0873, 0.0298, 0.2452], ["C", "2a", 0.1271, 0.9679, 0.0738], ["C", "2a", 0.1617, 0.1973, 0.4026], ["C", "2a", 0.2497, 0.958, 0.927], ["C", "2a", 0.3569, 0.1934, 0.4717], ["C", "2a", 0.3911, 0.958, 0.1957], ["C", "2a", 0.4429, 0.9481, 0.1078], ["H", "2a", 0.0514, 0.5793, 0.7987], ["H", "2a", 0.0469, 0.2448, 0.7057], ["H", "2a", 0.0883, 0.9139, 0.481], ["H", "2a", 0.0883, 0.3439, 0.4164], ["H", "2a", 0.2257, 0.4433, 0.5918], ["H", "2a", 0.2597, 0.4498, 0.2093], ["H", "2a", 0.2732, 0.7972, 0.6647], ["H", "2a", 0.3544, 0.4665, 0.104], ["H", "2a", 0.3536, 0.9379, 0.7606], ["H", "2a", 0.3519, 0.1185, 0.6144], ["H", "2a", 0.4213, 0.0355, 0.4686], ["H", "2a", 0.4416, 0.3115, 0.443], ["H", "2a", 0.4215, 0.4364, 0.9092], ["H", "2a", 0.4731, 0.9583, 0.2719], ["O", "2a", 0.1484, 0.5666, 0.606], ["O", "2a", 0.1836, 0.2035, 0.3017], ["O", "2a", 0.3517, 0.2486, 0.5713], ["O", "2a", 0.3524, 0.9214, 0.689], ["O", "2a", 0.3898, 0.9519, 0.8911], ["N", "2a", 0.0488, 0.4758, 0.9765], ["N", "2a", 0.0729, 0.968, 0.8741], ["N", "2a", 0.1956, 0.9693, 0.1746], ["N", "2a", 0.2415, 0.4714, 0.1345], ["N", "2a", 0.2784, 0.954, 0.0323], ["F", "2a", 0.2337, 0.7434, 0.352]], "relaxed_in": "r²SCAN+rVV10", "before_relaxation": {"source": "a measured one from the Crystallography Open Database", "space_group": "P2_1", "cell": {"a": 7.375, "b": 6.352, "c": 13.865, "beta": 103.65}, "sites": [["C", "2a", 0.0417, 0, 0.4041], ["C", "2a", 0.0623, 0.4771, 0.0761], ["C", "2a", 0.0697, 0.8651, 0.3172], ["C", "2a", 0.0913, 0.034, 0.243], ["C", "2a", 0.1315, 0.9742, 0.0729], ["C", "2a", 0.1605, 0.1956, 0.3989], ["C", "2a", 0.253, 0.9613, 0.9273], ["C", "2a", 0.3528, 0.1949, 0.4694], ["C", "2a", 0.3954, 0.9629, 0.1932], ["C", "2a", 0.446, 0.9522, 0.1065], ["H", "2a", 0.0321, 0.5831, 0.7929], ["H", "2a", 0.0368, 0.2724, 0.7087], ["H", "2a", 0.0832, 0.9264, 0.4676], ["H", "2a", 0.0923, 0.3218, 0.4106], ["H", "2a", 0.2092, 0.4689, 0.5952], ["H", "2a", 0.2535, 0.4744, 0.1961], ["H", "2a", 0.2727, 0.8172, 0.67], ["H", "2a", 0.3288, 0.481, 0.1054], ["H", "2a", 0.3411, 0.9463, 0.7499], ["H", "2a", 0.3531, 0.1403, 0.6015], ["H", "2a", 0.4088, 0.0567, 0.4694], ["H", "2a", 0.4324, 0.2961, 0.4469], ["H", "2a", 0.433, 0.4424, 0.9022], ["H", "2a", 0.4758, 0.9621, 0.2559], ["O", "2a", 0.148, 0.5635, 0.6125], ["O", "2a", 0.1894, 0.2015, 0.2997], ["O", "2a", 0.3398, 0.2471, 0.5673], ["O", "2a", 0.3418, 0.9281, 0.6879], ["O", "2a", 0.3917, 0.9549, 0.8922], ["N", "2a", 0.0442, 0.4832, 0.9763], ["N", "2a", 0.0766, 0.9716, 0.875], ["N", "2a", 0.1998, 0.9755, 0.1727], ["N", "2a", 0.2352, 0.4776, 0.1325], ["N", "2a", 0.2811, 0.9587, 0.0317], ["F", "2a", 0.2367, 0.7533, 0.3475]]}}, "values": {"formation_energy_eV_per_atom": -0.436, "energy_above_hull_meV_per_atom": 219, "cohesive_energy_eV_per_atom": 4.69, "band_gap_eV": 4.04, "gap_is_direct": true, "least_direct_gap_eV": 4.04, "density_g_per_cm3": 1.66, "volume_Å3_per_atom": 8.66, "magnetic_order": "none", "covalent_groups_of_non_metals_per_formula_unit": {"C10H12FN5O4": 1, "H2O": 1}, "dimensions_of_bonding": 0, "is_polar": true, "nearest_neighbours_Å": {"H–O": 0.98, "H–N": 1.01, "C–H": 1.08, "C–O": 1.24, "C–N": 1.31, "C–F": 1.4}, "neighbours": {"C1 and C6": "1 H at 1.10 Å, 1 O at 1.41 to 1.43 Å and 2 C at 1.52 to 1.53 Å", "C2 and C5": "3 N at 1.31 to 1.36 Å", "C3": "1 H at 1.09 Å, 1 F at 1.40 Å and 2 C at 1.53 Å", "C4": "1 H at 1.10 Å, 1 O at 1.41 Å, 1 N at 1.44 Å and 1 C at 1.53 Å", "C7": "1 O at 1.24 Å and 2 N at 1.33 and 1.41 Å", "C8": "2 H at 1.09 Å (107° apart), 1 O at 1.42 Å and 1 C at 1.52 Å (O–C–C 111°)", "C9 and C10": "1 H at 1.08 Å, 1 C at 1.35 Å and 1 N at 1.39 to 1.40 Å (C–C–N 107 to 108°)", "H1, H2, H3, H4, H11, H12, H13 and H14": "1 C at 1.08 to 1.10 Å", "H5, H9 and H10": "1 O at 0.98 to 1.00 Å, facing 1 O at 1.59 to 1.75 Å (O–H···O 171 to 179°)", "H6": "1 N at 1.01 Å, facing 1 O at 2.14 Å (N–H···O 135°)", "H7": "1 O at 0.98 Å, facing 1 O at 1.78 Å (O–H···O 171°)", "H8": "1 N at 1.01 Å, facing 1 O at 1.86 Å (N–H···O 154°)", "O1 and O3": "1 H at 1.00 Å and 1 C at 1.41 to 1.42 Å", "O2": "2 C at 1.41 and 1.43 Å (111° apart)", "O4": "2 H at 0.98 Å (107° apart)", "O5": "1 C at 1.24 Å", "N1 and N2": "2 C at 1.31 to 1.36 Å (113 to 119° apart)", "N3 and N5": "3 C at 1.35 to 1.44 Å", "N4": "2 H at 1.01 Å (119° apart) and 1 C at 1.33 Å", "F": "1 C at 1.40 Å"}, "lowest_mixture_of_other_formulas": [{"formula": "NH4HCO3", "space_group": "Pccn", "share_of_atoms": 0.357, "formation_energy_eV_per_atom": -0.965, "structure_is_from": "the Materials Project"}, {"formula": "C", "share_of_atoms": 0.232}, {"formula": "NH4CH2O2N", "space_group": "Ibam", "share_of_atoms": 0.196, "formation_energy_eV_per_atom": -0.731, "structure_is_from": "the Materials Project"}, {"formula": "NH4F", "space_group": "P-43m", "share_of_atoms": 0.171, "formation_energy_eV_per_atom": -0.962, "structure_is_from": "our own calculations"}, {"formula": "N2", "space_group": "P4_2/mnm", "share_of_atoms": 0.043, "formation_energy_eV_per_atom": -0.047, "structure_is_from": "the Materials Project"}], "energy_above_that_mixture_meV_per_atom": 219}, "measured": ["Measured at 130 K: a = 7.375 Å, b = 6.352 Å, c = 13.865 Å and β = 103.65° (Jiang et al., Acta Crystallographica C, 2010; COD 2017609). The relaxed volume is 4.0% smaller. In the measured cell, the relaxed fractional coordinates put every atom but H within 0.10 Å of its measured place, and every H within 0.23 Å. A measured place of H is often rough, above all where it was found with X-rays, which hardly see H and put it too near the atom that it is bonded to."], "notes_on_the_results": {"notes": ["DFT reaches this structure both by itself and after a learned potential has taken the relaxation's first steps. No distortion of lower symmetry was looked for, except any that an order of spins or orbitals brings, so the crystal may be unstable against one.", "The strongest bonds, judged by their lengths, form separate C₁₀H₁₂O₄N₅F and H₂O groups, and the shortest contact between those is H–O at 1.59 Å. That joins two of one kind of part, and not parts of different kinds. Between atoms other than H it is O–O at 2.58 Å.", "The NH₄F in the mixture lies 11 meV per atom below a measured form, which is in space group P6_3mc (COD 2107259).", "No moments survive from a start with parallel spins.", "The band gap is direct, at the zone-boundary point k = (0.5, 0, −0.5). Here k is in the reciprocal axes of the conventional cell."]}, "run_times": {"relaxation_and_ground_state": ["The learned potential PET-MAD, first guess at the structure, which DFT may not use (70 atoms): 51 s on 4 vCPUs (AMD EPYC).", "r²SCAN+rVV10 single point, 2 runs (70 atoms, 18 k-points, spin-polarised): 28 to 33 s each on 16 vCPUs (Intel Xeon).", "r²SCAN+rVV10 relaxation, 3 runs (70 atoms): from 39 s (60 k-points, 2 steps) to 71 s (18 k-points, 14 steps) on 16 vCPUs (Intel Xeon), summing to 2.6 min.", "r²SCAN+rVV10 single point with band energies, 2 runs (70 atoms, 18 k-points): 41 s (bands at 31 k-points) and 1.7 min (bands at 89 k-points) on 16 vCPUs (Intel Xeon).", "Together these used 99 vCPU-minutes."]}}